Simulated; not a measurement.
{"material": "amorphous Si₈₀Ca₂₀ oxide", "family": "silicate glasses and oxynitrides", "design": {"base": "Si", "second": "Ca", "second_percent": 20, "third": null, "third_percent": 0, "fourth": null, "fourth_percent": 0, "nitrogen": 0}, "nominal_atomic_percent": {"Ca": 7.14, "O": 64.29, "Si": 28.57}, "method": "One cell of this glass, which learned potentials quenched from the melt and DFT then relaxed. One cell's values scatter about the glass's. Springs kept the hot anions from pairing. So fast a quench leaves more disorder than a real glass has, and the composition may really crystallise or unmix. VASP then calculated the cells in r²SCAN+rVV10 at one k-point, without spin. A cell counts as relaxed if no force is over 0.15 eV/Å. A learned potential proposes how the ions follow a strain or a field, and directions in which it slides are pinned. That can leave one cell's modulus a fifth too high. The moduli are Voigt's averages, an upper bound. Neighbours are counted within 1.32 times the cation's usual distance to its three nearest anions, and their means are over the cations. The mean bond length averages each kind of bond's median. The formation energy is from the elements' crystals and molecules, whose runs had their own cutoff and k-meshes, with no correction. The electrons' responses are plain r²SCAN's. The spectrum is of independent electrons on a finer mesh, with the empty bands raised by HSE06's shift. Tauc's line is fitted where α is 30,000 to 200,000 per cm, and no gap is given where it ends well below the cells' lowest transitions. The index is at 633 nm, from ε∞ in a finite field, with that spectrum's dispersion.", "check_against_measurements": {"summary": "Against measurements on dense films and bulk glasses of oxides and oxynitrides, this method's mean error, and its root-mean-square error in a change, were: density 1% low and 5% (45 cases); Young's modulus 18% low and 21% (29 cases); index 1% high and 3% (34 cases); dielectric constant κ 3% low and 37% (76 cases); Tauc gap 13% low and 23% (31 cases, and 1 with no value). Over amorphous materials of all sorts, they were 1% high and 2% for 50 bond lengths, and 1% high and 13% for 53 coordination numbers. No formation energy or thermal conductivity was compared.", "properties": {"density": {"bar": "met", "least_change_taken_as_resolved": "12%"}, "Young's modulus": {"bar": "missed, with an error in a change of 21% (23% among films), against a bar of 11% and 64% for predicting no change", "least_change_taken_as_resolved": "26%"}, "refractive index": {"bar": "missed, with an error in a change of 4.1% among films, against a bar of 3.5% and 19% for predicting no change", "least_change_taken_as_resolved": "7%"}, "dielectric constant κ": {"bar": "missed, with an error in a change of 37% (45% among films), against a bar of 15% and 90% for predicting no change", "least_change_taken_as_resolved": "57%"}, "Tauc gap": {"bar": "missed, with an error in a change of 23%, against a bar of 9% and 39% for predicting no change", "least_change_taken_as_resolved": "26%"}, "mean bond length": {"bar": "missed, with an error in a change of 2.7% among films, against a bar of 2% and 22% for predicting no change", "least_change_taken_as_resolved": "4%"}, "mean coordination number": {"bar": "missed, with an error in a change of 13% (15% among films), against a bar of 10% and 69% for predicting no change", "least_change_taken_as_resolved": "17%"}}}, "atoms_in_the_cell": {"Ca": 7, "O": 63, "Si": 28}, "density_g_per_cm3": 2.508, "youngs_modulus_gpa": 67.081, "mean_coordination": 4.457, "mean_bond_length_angstrom": 1.845, "formation_energy_ev_per_atom": -3.061, "static_dielectric_constant": 5.871, "refractive_index": 1.543, "tauc_gap_ev": 6.763, "bulk_modulus_gpa": 39.977, "shear_modulus_gpa": 27.485, "electronic_dielectric_constant": 2.351, "hse06_gap_between_levels_at_gamma_ev": 5.231, "failures": [], "structure_from_the_learned_potential": {"cubic_cell_side_angstrom": 11.173, "positions_angstrom": {"Ca": [[3.304, 9.522, 7.643], [7.965, 9.393, 9.6], [6.123, 10.585, 5.629], [5.724, 6.778, 9.196], [0.904, 7.652, 2.358], [2.253, 7.094, 10.088], [2.195, 7.086, 5.286]], "O": [[8.083, 7.17, 9.009], [0.458, 2.757, 6.5], [6.385, 8.284, 10.785], [8.297, 0.057, 2.686], [6.484, 3.942, 4.368], [1.652, 3.507, 4.37], [10.385, 3.031, 0.195], [4.273, 2.293, 0.785], [10.457, 9.677, 9.89], [8.225, 2.622, 9.907], [9.002, 9.645, 0.722], [5.108, 11.084, 7.495], [2.274, 4.82, 6.644], [9.639, 8.763, 3.008], [10.115, 0.646, 6.946], [4.723, 4.015, 7.019], [3.56, 5.516, 8.942], [3.52, 0.596, 9.368], [4.768, 5.857, 4.634], [10.739, 7.098, 8.88], [0.102, 5.307, 5.584], [5.799, 10.659, 10.036], [10.414, 9.228, 7.406], [0.357, 8.082, 4.563], [2.233, 3.546, 1.78], [6.539, 4.452, 8.883], [4.31, 7.49, 6.741], [9.344, 9.781, 5.247], [2.766, 9.03, 2.998], [8.827, 2.692, 2.246], [4.884, 7.676, 2.568], [2.503, 9.352, 5.602], [7.276, 3.276, 6.691], [1.535, 8.726, 8.726], [6.857, 6.225, 3.104], [4.374, 9.629, 0.869], [4.288, 10.828, 4.349], [1.957, 2.301, 10.637], [9.295, 5.537, 7.284], [0.334, 10.279, 1.326], [10.468, 2.685, 8.749], [6.397, 1.934, 2.264], [1.474, 11.025, 3.754], [7.118, 8.969, 2.625], [2.828, 2.961, 8.323], [7.883, 1.821, 4.526], [6.195, 8.024, 4.907], [6.444, 5.925, 6.708], [5.07, 4.317, 2.324], [9.237, 7.032, 5.088], [9.515, 4.958, 9.785], [8.995, 4.316, 4.989], [1.827, 5.842, 3.25], [11.128, 7.849, 0.403], [4.161, 8.522, 9.569], [7.941, 10.319, 7.416], [5.79, 1.973, 9.209], [2.792, 7.477, 0.964], [6.333, 3.629, 0.158], [1.167, 0.972, 8.369], [11.034, 4.152, 2.509], [2.322, 0.828, 1.542], [11.097, 1.5, 2.298]], "Si": [[8.517, 9.674, 2.278], [6.307, 7.754, 3.264], [6.708, 3.123, 9.851], [10.002, 8.423, 4.591], [3.353, 4.402, 7.83], [6.255, 4.389, 7.268], [5.122, 9.25, 10.649], [7.741, 3.329, 5.139], [9.679, 5.606, 5.727], [10.605, 9.325, 0.325], [2.672, 2.261, 0.919], [2.362, 1.708, 9.194], [9.343, 6.238, 8.764], [11.098, 1.724, 7.622], [0.997, 0.281, 2.275], [9.67, 3.362, 9.96], [5.399, 6.856, 5.804], [7.85, 1.59, 2.888], [1.443, 4.338, 2.967], [10.373, 2.859, 1.802], [5.113, 0.515, 8.96], [5.752, 5.101, 3.551], [9.403, 10.338, 6.793], [11.14, 8.686, 8.724], [2.84, 10.158, 4.26], [5.53, 3.033, 1.433], [1.111, 4.032, 5.791], [3.707, 8.466, 1.791]]}}, "structure_relaxed_by_dft": {"cubic_cell_side_angstrom": 11.117, "positions_angstrom": {"Ca": [[3.327, 9.508, 7.613], [7.931, 9.345, 9.529], [6.102, 10.605, 5.571], [5.686, 6.758, 9.169], [0.897, 7.598, 2.334], [2.241, 7.077, 10.02], [2.202, 7.059, 5.292]], "O": [[8.023, 7.144, 8.928], [0.437, 2.752, 6.462], [6.374, 8.258, 10.763], [8.266, 0.049, 2.608], [6.403, 3.882, 4.388], [1.704, 3.488, 4.362], [10.35, 3.05, 0.222], [4.244, 2.278, 0.728], [10.441, 9.65, 9.791], [8.181, 2.602, 9.908], [8.971, 9.567, 0.664], [5.102, 11.084, 7.443], [2.261, 4.812, 6.647], [9.614, 8.695, 2.949], [10.035, 0.652, 6.872], [4.716, 3.993, 7.0], [3.567, 5.478, 8.94], [3.504, 0.566, 9.334], [4.714, 5.838, 4.652], [10.678, 7.058, 8.79], [0.101, 5.278, 5.526], [5.805, 10.63, 9.988], [10.335, 9.173, 7.313], [0.358, 8.037, 4.544], [2.213, 3.508, 1.766], [6.539, 4.465, 8.857], [4.345, 7.464, 6.785], [9.257, 9.733, 5.168], [2.736, 9.0, 2.998], [8.769, 2.705, 2.265], [4.851, 7.639, 2.565], [2.502, 9.293, 5.599], [7.256, 3.217, 6.691], [1.543, 8.655, 8.593], [6.801, 6.153, 3.107], [4.374, 9.629, 0.9], [4.255, 10.799, 4.34], [1.893, 2.235, 10.589], [9.238, 5.475, 7.228], [0.329, 10.231, 1.318], [10.415, 2.647, 8.725], [6.344, 1.907, 2.237], [1.434, 10.975, 3.778], [7.098, 8.896, 2.594], [2.814, 2.932, 8.3], [7.806, 1.755, 4.507], [6.176, 7.992, 4.888], [6.463, 5.877, 6.649], [4.981, 4.271, 2.348], [9.167, 6.981, 5.029], [9.455, 4.939, 9.733], [8.933, 4.257, 4.939], [1.871, 5.824, 3.24], [0.008, 7.808, 0.339], [4.144, 8.517, 9.549], [7.87, 10.277, 7.352], [5.737, 2.012, 9.187], [2.78, 7.474, 0.949], [6.295, 3.666, 0.19], [1.156, 0.932, 8.293], [10.989, 4.158, 2.546], [2.327, 0.799, 1.569], [11.036, 1.503, 2.307]], "Si": [[8.485, 9.604, 2.221], [6.279, 7.695, 3.249], [6.677, 3.142, 9.834], [9.941, 8.367, 4.544], [3.348, 4.373, 7.817], [6.251, 4.362, 7.246], [5.117, 9.237, 10.624], [7.681, 3.268, 5.126], [9.616, 5.552, 5.669], [10.582, 9.283, 0.281], [2.648, 2.221, 0.907], [2.333, 1.667, 9.146], [9.28, 6.2, 8.695], [11.028, 1.708, 7.571], [0.983, 0.278, 2.288], [9.626, 3.348, 9.93], [5.398, 6.831, 5.804], [7.799, 1.568, 2.858], [1.469, 4.32, 2.966], [10.32, 2.873, 1.826], [5.101, 0.543, 8.922], [5.678, 5.051, 3.572], [9.326, 10.294, 6.713], [11.09, 8.639, 8.62], [2.811, 10.12, 4.264], [5.474, 3.021, 1.428], [1.12, 4.017, 5.768], [3.688, 8.453, 1.795]]}}, "run_times": ["melt and quench on the learned potential PET-MAD-S 1.6 (with VASP's single points, to correct its pressure), 6 runs (98 to 101 atoms): 5,686 to 7,205 s each on 4 vCPUs (AMD EPYC, Intel Xeon).", "r²SCAN+rVV10 relaxation in VASP, 6 runs (98 to 101 atoms): 302 to 748 s each on 16 vCPUs (AMD EPYC).", "r²SCAN response to a field in VASP, 4 runs (98 to 101 atoms): 1,607 to 2,098 s each on 16 vCPUs (AMD EPYC).", "r²SCAN+rVV10 force constants in VASP, 4 runs (98 to 101 atoms): 427 to 786 s each on 16 vCPUs (AMD EPYC, Intel Xeon).", "r²SCAN+rVV10 elastic constants in VASP, 6 runs (98 to 101 atoms): 879 to 1,283 s each on 16 vCPUs (AMD EPYC).", "HSE06 levels in VASP, 4 runs (98 to 101 atoms): 135 to 197 s each on 16 vCPUs (AMD EPYC, Intel Xeon).", "r²SCAN optical spectrum in VASP, 4 runs (98 to 101 atoms): 408 to 757 s each on 16 vCPUs (AMD EPYC, Intel Xeon).", "r²SCAN response to a field in VASP (again, by damped steps, as the Born charges had missed their sum rule) (98 atoms): 1,934 s on 16 vCPUs (AMD EPYC)."]}